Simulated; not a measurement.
{"formula": "CsAgPb2Cl6", "space_group": "P1", "property": "Bader charges", "method": {"name": "r²SCAN+rVV10, with Bader's analysis of the density", "program": "our DFT code", "known_error": "In our tests on over 100 crystals, our DFT code's and VASP's mean charges of an element differed by 0.01 e in the median, and by about 0.3 e at most, in perchlorates, where our DFT code's match a calculation with all the electrons."}, "notes": ["A Bader charge is not an oxidation state: in a salt it's usually smaller, and in an alloy it also counts how the atoms share the space.", "Our own script averages the atoms' charges, and gives any maximum of the density on a bond between two like atoms of a non-metal or metalloid to those atoms.", "The values leave out spin–orbit coupling.", "The remaining notes are on the crystal's structure and ground state.", "r²SCAN+rVV10 puts Cu's and Ag's filled d levels too high, so such a compound's gap is typically 1 to 2 eV too narrow, and can close.", "With spin–orbit coupling a gap in r²SCAN+rVV10 is usually too narrow, so it needn't be nearer the real one than the gap without."], "structure": {"cell": {"a": 7.443, "b": 7.199, "c": 7.643, "alpha": 64.84, "beta": 64.96, "gamma": 60.14}, "sites": [["Cs", "1a", 0, 0, 0], ["Ag", "1a", 0.466, 0.5513, 0.4246], ["Pb", "1a", 0.2025, 0.2475, 0.3062], ["Pb", "1a", 0.7143, 0.7484, 0.7741], ["Cl", "1a", 0.0409, 0.4734, 0.9706], ["Cl", "1a", 0.0722, 0.8716, 0.4807], ["Cl", "1a", 0.4064, 0.1564, 0.5971], ["Cl", "1a", 0.4658, 0.5042, 0.0914], ["Cl", "1a", 0.5427, 0.9395, 0.1055], ["Cl", "1a", 0.7671, 0.4641, 0.5648]], "relaxed_in": "r²SCAN+rVV10", "starting_structure": "a calculated one from the Alexandria database"}, "values": {"mean_charges_e": {"Cs": 0.88, "Ag": 0.62, "Pb": 1.33, "Cl": -0.69}, "mean_basin_volumes_Å3": {"Cs": 39.1, "Ag": 23.0, "Pb": 24.6, "Cl": 32.6}}, "ground_state": {"method": "r²SCAN+rVV10", "program": "our DFT code", "energy_above_hull_meV_per_atom": 77, "magnetic_order": "none"}, "run_times": {"this_property": ["Our DFT code, r²SCAN+rVV10 single point with Bader charges (10 atoms, 150 k-points): 11 s on 16 vCPUs (AMD EPYC)."]}}